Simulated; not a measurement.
{"formula": "Sn4Te3Se", "space_group": "P2/c", "property": "plasma frequency and Fermi velocity", "method": {"name": "r²SCAN+rVV10", "program": "The DFT code and BoltzTraP2 26.3.1", "known_error": "In our tests on 28 metals, its plasma frequencies missed the measured ones by 13% in the median and were mostly too high, most of all in the magnets Fe and FeSn, at 1.7 and 2.6 times the measured."}, "notes": ["The remaining notes are on the crystal's structure and ground state.", "The ground state's two gaps alone don't show whether spin–orbit coupling has inverted the bands."], "caution": "Some of these results are doubtful; see the notes after them.", "structure": {"cell": {"a": 7.641, "b": 8.833, "c": 7.654, "beta": 109.51}, "sites": [["Sn", "4g", 0.2555, 0.1334, 0.008], ["Sn", "4g", 0.2619, 0.3794, 0.4971], ["Te", "2e", 0, 0.1257, 0.25], ["Te", "2e", 0, 0.6247, 0.25], ["Te", "2f", 0.5, 0.875, 0.25], ["Se", "2f", 0.5, 0.3741, 0.25]], "relaxed_in": "r²SCAN+rVV10", "starting_structure": "a calculated one from the Alexandria database"}, "values": {"plasma_frequency_eV": null, "rms_fermi_velocity_1e5_m_per_s": null, "resistivity_times_mean_free_path_1e-16_ohm_m2": null}, "ground_state": {"method": "r²SCAN+rVV10", "program": "dft", "energy_above_hull_meV_per_atom": 22, "magnetic_order": "none"}, "notes_on_the_results": {"notes": ["The sums over the Fermi surface are at 300 K, without spin–orbit coupling. The plasma frequency is Drude's, unscreened. All electrons are taken to have one mean free path λ, which isn't calculated. Correlations that make electrons heavier are left out. The figures below failed a check, so they are only a guide, and aren't given as values.", "The plasma frequency is 0.32 eV at 18° from a and 0.31 across that direction, with a root mean square of 0.31. The root-mean-square velocity is 4.26 × 10⁵ m/s. On their own k-mesh, these sums have 0.006 states per eV and atom at the Fermi level.", "The resistivity times λ is 2300 × 10⁻¹⁶ Ω m² at 15° from [10−1] and 2400 across that direction, with a harmonic mean of 2300. A product of over 999 isn't given as a value, since it is only rough, and the k-mesh's noise can make it far too low.", "With under 0.02 states per eV and atom at the Fermi level the sums are unsure, since the k-meshes may miss or misjudge such small pockets of carriers. The valence and conduction bands overlap by next to nothing, if at all, so the number of carriers depends strongly on the temperature.", "These figures aren't settled: between the two densest k-meshes that were used, the lowest, the middle and the highest plasma frequency differ by 0.04, 0.03 and 0.03 eV, and their root mean square by 10%.", "These figures fail our check of the slopes at some points, where the interpolated ones are about 14% too shallow.", "The remaining notes are on the crystal's structure and ground state.", "Learned potentials relaxed some other structures of this formula and put them higher, and DFT didn't calculate them, so one may still be lower.", "The ground state's bands, in r²SCAN+rVV10, touch or overlap only slightly, and that functional can close a real gap."]}, "run_times": {"this_property": ["r²SCAN+rVV10 single point with band energies, 29 runs (16 atoms, 48 k-points): from 16 s (bands at 52 k-points) to 2.4 min (bands at 1,314 k-points) on 16 vCPUs (AMD EPYC), summing to 48 min.", "BoltzTraP2, band interpolation and Boltzmann transport, 5 runs (16 atoms, 8 bands): from 2 s (52 irreducible k-points) to 25 s (2,408 irreducible k-points) on 4 vCPUs (AMD EPYC), summing to 39 s.", "BoltzTraP2, band interpolation and Boltzmann transport, 2 runs (16 atoms, 8 bands): 2.5 min (6,912 irreducible k-points) and 11 min (14,460 irreducible k-points) on 32 vCPUs.", "Together these used 20 vCPU-hours."]}}